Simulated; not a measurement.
{"formula": "CsNbN2", "space_group": "Fd-3m", "property": "surface energy and band edges", "of": {"face": "(1 1 1)", "terminations": ["Nb, with 3 N at 0.64 Å beneath it as cut", "Cs, with N at 0.64 Å beneath it as cut"]}, "method": {"name": "r²SCAN on a slab", "program": "dft"}, "notes": ["The cut breaks 26.3 Cs–N (3.69 Å) and 2.9 Nb–N (1.93 Å) bonds per nm², for the two new faces together.", "The slab's two sides differ, so its energy and stress are their means, and any pair of numbers is in the order of the terminations.", "The slab is bare and stoichiometric. A learned potential (PET-OMat) chose its cut.", "The remaining notes are on the crystal's structure and ground state.", "A real form can lie above another if it is made at high pressure or temperature. DFT can also misrank two forms, as r²SCAN puts rutile above anatase, and hcp Co above bcc.", "The gap in r²SCAN is typically 20 to 30% too narrow, by our tests."], "caution": "Some of these results are doubtful; see the notes after them.", "values": {"mean_surface_energy_J_per_m2": null, "ionisation_energy_eV": null, "electron_affinity_eV": null}, "structure": {"origin_choice": 2, "cell": {"a": 8.894}, "sites": [["Cs", "8a", 0.125, 0.125, 0.125], ["Nb", "8b", 0.375, 0.375, 0.375], ["N", "16d", 0.5, 0.5, 0.5]], "relaxed_in": "r²SCAN", "starting_structure": "a calculated one from the Materials Project", "slab": {"atoms": 32, "thickness_A": 20.5, "surface_cell": {"a": 6.29, "b": 6.29, "gamma": 120.0}}}, "ground_state": {"method": "r²SCAN", "program": "dft", "energy_above_hull_meV_per_atom": 9, "magnetic_order": "none"}, "notes_on_the_results": {"notes": ["As cut, the slab has an electric field inside, from a polar cut or from charge that passes between its sides, and it wasn't relaxed. Another termination of this face needn't have one. Such a field tilts a slab's levels, and makes its energy depend on its thickness. So its figures are unreliable, and none is given as a value.", "The remaining notes are on the crystal's structure and ground state.", "The crystal lies 9 meV per atom above another structure of this formula, one from the Materials Project in space group Pbca."], "on_the_method": {"known_error": "None applies, since it gives no value."}}, "run_times": {"this_property": ["The learned potential PET-OMat, first guess at the structure, which DFT may not use (8 atoms): 10 s on 4 vCPUs (AMD EPYC).", "The learned potential PET-OMat, screening and relaxations of candidate slabs, 3 runs (at most 128 atoms): from 1.7 min (1 face) to 7.5 min (8 faces) on 16 vCPUs, summing to 11 min.", "r²SCAN single point, 4 runs: from 14 s (8 atoms, 80 k-points) to 64 s (32 atoms, 16 k-points, cell with vacuum) on 4 vCPUs (Intel Xeon), summing to 2.8 min.", "r²SCAN single point, 5 runs (cell with vacuum): from 29 s (40 atoms, 16 k-points) to 47 s (32 atoms, 81 k-points) on 16 vCPUs (Intel Xeon), summing to 3.4 min.", "r²SCAN single point, 5 runs: from 4 s (8 atoms, 96 k-points) to 88 s (48 atoms, 15 k-points, cell with vacuum) on 4 vCPUs (Intel Xeon), summing to 2.6 min.", "r²SCAN relaxation in a fixed cell (48 atoms, 6 k-points, cell with vacuum, 9 steps): 79 s on 4 vCPUs (Intel Xeon 6975P-C).", "r²SCAN relaxation in a fixed cell, 5 runs (cell with vacuum): from 14 s (24 atoms, 9 k-points, 7 steps) to 2.1 min (64 atoms, 12 k-points, 11 steps) on 16 vCPUs (Intel Xeon), summing to 4.8 min.", "r²SCAN single point with band energies, 3 runs (cell with vacuum): from 64 s (40 atoms, 16 k-points, bands at 16 k-points) to 95 s (64 atoms, 15 k-points, bands at 14 k-points) on 16 vCPUs (Intel Xeon), summing to 4.0 min.", "r²SCAN single point with band energies (8 atoms, 4×4×4 k-mesh, bands at 1 k-point): 7 s on 4 vCPUs (Intel Xeon).", "HSE06 single point (8 atoms, 4×4×4 k-mesh): 7 s on 16 vCPUs (AMD EPYC).", "HSE06 single point (32 atoms, 6 k-points, cell with vacuum): 3.0 min on 16 vCPUs (Intel Xeon).", "Together these used 7.6 vCPU-hours.", "These runs were for 4 cuts of its faces together."]}}